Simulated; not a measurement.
{"material": "amorphous GeSiO₄ on Si", "family": "amorphous insulators on silicon, germanium and other cubic channels", "design": {"channel": "Si", "host": "Ge", "guest": "Si", "share": 0.5, "nitrogen": 0}, "what": "one cell of amorphous GeSiO₄", "formula": "Ge19O76Si19", "method": "Quenched from the melt with the learned potential PET-MAD, which also gave the vibrations, and relaxed with its cell in r²SCAN (our DFT code). The gap with vibrations is from one snapshot, so its difference from the gap at rest is noisy. A gap is at Γ. It passes over one filled level for every 20 anions, and up to as many empty ones that are spread over fewer than ten atoms. The optical permittivity is from r²SCAN in VASP.", "check_against_measurements": {"summary": "This method failed its check, against internal photoemission from one group on 12 channels and photoemission from seven groups on silicon. Between channels, a change in the insulator's conduction edge over the channel's valence edge was 0.68 eV off (root mean square), where 0.5 was allowed and predicting no change gives 0.70. A change of insulator was 0.69 eV off for electrons, against 0.64, and 0.87 for holes, against 0.92. Without silica, both were about twice as far off as predicting no change. Against internal photoemission, the conduction edges of insulators other than silica lay 0.5 eV too low on silicon, on average, and 0.5 eV too high on germanium. Barriers for holes were 0.7 eV too high on average, and Al₂O₃'s and HfO₂'s on silicon 0.9 to 2.3 eV too high. Nine of the alloy channels weren't compared, SiGe among them. The channel's gap, which the barrier for electrons subtracts, is unchecked, as are the density, the permittivity and the bonds.", "properties": {}}, "caveats": ["By our own rule, a cell is partly crystallised if its cations' strongest Bragg peak is over half a perfect crystal's. Glassy ones have 0.15 to 0.4 of it, and some lie between.", "The hybrid's gaps of these glasses can miss those of real films by about 2 eV either way. Silica's is 9.9 eV against a measured 8.9 (Afanas'ev and Stesmans, 2000)."], "quench_ps": 14.4, "partly_crystallised": false, "density_g_cm3": 3.101, "optical_permittivity_zz": 2.429, "gap_ev": {"r2scan": 4.53, "hse06": 5.746, "dielectric_dependent_pbe0": 8.25, "dielectric_dependent_pbe0_with_vibrations": 7.984}, "cations": {"Ge": {"anions_around": 4.053, "median_bond_angstrom": 1.746}, "Si": {"anions_around": 4.053, "median_bond_angstrom": 1.62}}, "largest_force_left_ev_angstrom": 0.032, "structure_from_learned_potential": {"lattice_angstrom": [[11.936, 0.0, 0.0], [0.0, 11.936, 0.0], [0.0, 0.0, 11.936]], "sites_fractional": [["O", 0.8669, 0.8436, 0.5501], ["O", 0.543, 0.7701, 0.1821], ["O", 0.2959, 0.8115, 0.7902], ["Ge", 0.4941, 0.9857, 0.8444], ["O", 0.6674, 0.1923, 0.2492], ["Si", 0.7251, 0.8807, 0.8584], ["Si", 0.2818, 0.285, 0.9273], ["O", 0.9362, 0.6029, 0.2953], ["O", 0.8317, 0.0569, 0.1573], ["O", 0.3995, 0.0708, 0.473], ["O", 0.4461, 0.2201, 0.6499], ["O", 0.5556, 0.1181, 0.842], ["O", 0.9911, 0.2865, 0.7313], ["O", 0.9726, 0.5834, 0.7104], ["O", 0.099, 0.4901, 0.3933], ["Si", 0.9939, 0.5725, 0.4158], ["Ge", 0.5157, 0.1343, 0.5456], ["Si", 0.3508, 0.8679, 0.6798], ["O", 0.915, 0.111, 0.3464], ["Si", 0.0935, 0.3569, 0.7799], ["O", 0.0372, 0.6898, 0.47], ["Ge", 0.1274, 0.9551, 0.5934], ["Ge", 0.0396, 0.9611, 0.826], ["Ge", 0.7251, 0.3782, 0.7905], ["O", 0.404, 0.6054, 0.8068], ["O", 0.0871, 0.268, 0.4211], ["O", 0.2631, 0.904, 0.5848], ["O", 0.4848, 0.7369, 0.4106], ["Ge", 0.2913, 0.6848, 0.8612], ["O", 0.4535, 0.1388, 0.2694], ["O", 0.8924, 0.3481, 0.3279], ["O", 0.3216, 0.7144, 0.2392], ["Ge", 0.2667, 0.445, 0.5876], ["O", 0.828, 0.2672, 0.112], ["O", 0.113, 0.1006, 0.6115], ["O", 0.4003, 0.4287, 0.6618], ["Si", 0.8801, 0.7151, 0.2376], ["O", 0.926, 0.7452, 0.1131], ["Ge", 0.1539, 0.0393, 0.2041], ["O", 0.1564, 0.4137, 0.6727], ["O", 0.0221, 0.3915, 0.1138], ["Ge", 0.8944, 0.3758, 0.1817], ["O", 0.1603, 0.6332, 0.8271], ["O", 0.1762, 0.565, 0.1334], ["O", 0.5058, 0.3507, 0.2635], ["Si", 0.1632, 0.371, 0.3786], ["Si", 0.3765, 0.0528, 0.3411], ["Ge", 0.2689, 0.0296, 0.9715], ["Ge", 0.1632, 0.4189, 0.1288], ["O", 0.0524, 0.1473, 0.1715], ["O", 0.5893, 0.8766, 0.8684], ["O", 0.8997, 0.2011, 0.5492], ["Si", 0.7662, 0.783, 0.6147], ["O", 0.5612, 0.2329, 0.4413], ["Ge", 0.7079, 0.4939, 0.035], ["Si", 0.4609, 0.3212, 0.7349], ["O", 0.7887, 0.8012, 0.9483], ["O", 0.7661, 0.0083, 0.8782], ["O", 0.4051, 0.9275, 0.2982], ["O", 0.1777, 0.2726, 0.8417], ["O", 0.7614, 0.8379, 0.7365], ["O", 0.0332, 0.9561, 0.2324], ["O", 0.5412, 0.6048, 0.5844], ["O", 0.583, 0.3735, 0.7577], ["Si", 0.0337, 0.5851, 0.8314], ["Ge", 0.3102, 0.6224, 0.1266], ["O", 0.2491, 0.3813, 0.0166], ["O", 0.912, 0.5137, 0.508], ["O", 0.6489, 0.7985, 0.5472], ["O", 0.8143, 0.4909, 0.1371], ["O", 0.2238, 0.9714, 0.0967], ["Si", 0.7454, 0.1641, 0.1425], ["O", 0.9939, 0.8772, 0.9371], ["Ge", 0.9693, 0.8188, 0.4504], ["O", 0.8011, 0.4343, 0.6801], ["Si", 0.6333, 0.6687, 0.1783], ["O", 0.3195, 0.7005, 0.0024], ["O", 0.1676, 0.0212, 0.8666], ["Si", 0.8672, 0.5438, 0.6335], ["O", 0.2991, 0.1703, 0.9955], ["O", 0.9595, 0.6569, 0.9182], ["O", 0.4197, 0.9763, 0.7196], ["O", 0.746, 0.7063, 0.2389], ["O", 0.6662, 0.1453, 0.0355], ["Si", 0.5188, 0.4553, 0.1808], ["O", 0.4358, 0.7743, 0.6257], ["O", 0.7833, 0.6491, 0.6254], ["Ge", 0.9443, 0.2361, 0.4134], ["O", 0.7645, 0.2422, 0.8282], ["Si", 0.5484, 0.2287, 0.3072], ["O", 0.2721, 0.3757, 0.4621], ["O", 0.3972, 0.9649, 0.9514], ["O", 0.9499, 0.0661, 0.7722], ["O", 0.2102, 0.3562, 0.2527], ["O", 0.0669, 0.9248, 0.4647], ["Si", 0.9173, 0.771, 0.9799], ["Ge", 0.6924, 0.1326, 0.8925], ["Si", 0.533, 0.7343, 0.5346], ["Ge", 0.4203, 0.5875, 0.6635], ["O", 0.0474, 0.4529, 0.8643], ["Ge", 0.439, 0.7899, 0.2827], ["O", 0.5842, 0.5581, 0.2428], ["O", 0.6149, 0.0512, 0.5995], ["O", 0.2937, 0.5897, 0.5849], ["O", 0.7537, 0.4716, 0.8996], ["O", 0.0671, 0.8804, 0.706], ["O", 0.6572, 0.6314, 0.0489], ["O", 0.9027, 0.8179, 0.3225], ["Ge", 0.9859, 0.1586, 0.6621], ["O", 0.5934, 0.4104, 0.0739], ["O", 0.3909, 0.3151, 0.8513], ["Si", 0.95, 0.0654, 0.2238], ["O", 0.4014, 0.5081, 0.1369], ["O", 0.2435, 0.0745, 0.3128]]}, "structure_after_r2scan": {"lattice_angstrom": [[12.074, 0.35, -0.003], [0.35, 11.948, 0.383], [-0.003, 0.383, 11.638]], "sites_fractional": [["O", 0.8454, 0.8549, 0.5366], ["O", 0.5305, 0.7611, 0.1857], ["O", 0.29, 0.813, 0.7934], ["Ge", 0.4985, 0.0098, 0.7913], ["O", 0.6791, 0.1762, 0.2441], ["Si", 0.7171, 0.8854, 0.8393], ["Si", 0.2815, 0.2828, 0.9368], ["O", 0.933, 0.6056, 0.2987], ["O", 0.8552, 0.0547, 0.1586], ["O", 0.3966, 0.0658, 0.4757], ["O", 0.4434, 0.221, 0.6482], ["O", 0.5591, 0.1567, 0.8235], ["O", 0.0018, 0.3016, 0.7218], ["O", 0.9587, 0.5937, 0.7094], ["O", 0.1107, 0.4979, 0.3926], ["Si", 0.9999, 0.5746, 0.4181], ["Ge", 0.5013, 0.1214, 0.5557], ["Si", 0.335, 0.874, 0.6754], ["O", 0.9423, 0.1189, 0.3422], ["Si", 0.0976, 0.3696, 0.7747], ["O", 0.0277, 0.6921, 0.4724], ["Ge", 0.1091, 0.9542, 0.5927], ["Ge", 0.0437, 0.9683, 0.8368], ["Ge", 0.7231, 0.3846, 0.7879], ["O", 0.3945, 0.5951, 0.8208], ["O", 0.0872, 0.2779, 0.4385], ["O", 0.2419, 0.8966, 0.5765], ["O", 0.4781, 0.7087, 0.4201], ["Ge", 0.2806, 0.6819, 0.8622], ["O", 0.469, 0.1264, 0.2703], ["O", 0.8916, 0.3504, 0.3239], ["O", 0.3133, 0.7121, 0.2469], ["Ge", 0.2766, 0.4434, 0.5929], ["O", 0.8309, 0.2684, 0.1064], ["O", 0.1045, 0.0993, 0.609], ["O", 0.3993, 0.413, 0.6832], ["Si", 0.8707, 0.7187, 0.2379], ["O", 0.9186, 0.7438, 0.1116], ["Ge", 0.1737, 0.0313, 0.191], ["O", 0.1535, 0.4378, 0.666], ["O", 0.0256, 0.3905, 0.1122], ["Ge", 0.8961, 0.3735, 0.1732], ["O", 0.153, 0.6384, 0.8196], ["O", 0.1745, 0.561, 0.1434], ["O", 0.5219, 0.3383, 0.2777], ["Si", 0.1682, 0.3717, 0.3889], ["Si", 0.3837, 0.0462, 0.3397], ["Ge", 0.2824, 0.0308, 0.9626], ["Ge", 0.1634, 0.4167, 0.1326], ["O", 0.0677, 0.1395, 0.1513], ["O", 0.5839, 0.8957, 0.852], ["O", 0.8961, 0.2059, 0.5511], ["Si", 0.7529, 0.7823, 0.5995], ["O", 0.5821, 0.1887, 0.4484], ["Ge", 0.7013, 0.4992, 0.0322], ["Si", 0.4803, 0.2849, 0.7609], ["O", 0.7855, 0.8186, 0.9446], ["O", 0.7566, 0.014, 0.8302], ["O", 0.4114, 0.9167, 0.3145], ["O", 0.19, 0.2844, 0.8352], ["O", 0.7507, 0.8162, 0.7299], ["O", 0.0588, 0.9518, 0.238], ["O", 0.5453, 0.6088, 0.6193], ["O", 0.5825, 0.3702, 0.7605], ["Si", 0.0288, 0.5931, 0.8279], ["Ge", 0.3041, 0.6185, 0.1384], ["O", 0.2513, 0.3843, 0.0191], ["O", 0.9283, 0.5034, 0.5117], ["O", 0.6325, 0.8017, 0.5378], ["O", 0.8147, 0.4927, 0.1268], ["O", 0.2512, 0.9559, 0.0927], ["Si", 0.7612, 0.158, 0.1363], ["O", 0.992, 0.8837, 0.9484], ["Ge", 0.9554, 0.8231, 0.4461], ["O", 0.7972, 0.4415, 0.6749], ["Si", 0.6295, 0.6648, 0.1813], ["O", 0.3063, 0.6968, 0.0066], ["O", 0.173, 0.0174, 0.8669], ["Si", 0.8673, 0.5456, 0.6264], ["O", 0.2727, 0.167, 0.0134], ["O", 0.9565, 0.6678, 0.9138], ["O", 0.3771, 0.9919, 0.7095], ["O", 0.7387, 0.7061, 0.2392], ["O", 0.6876, 0.1342, 0.0255], ["Si", 0.5249, 0.4499, 0.1926], ["O", 0.4309, 0.7935, 0.6229], ["O", 0.7824, 0.6501, 0.59], ["Ge", 0.9522, 0.2395, 0.4147], ["O", 0.7766, 0.2481, 0.8238], ["Si", 0.5634, 0.2077, 0.3095], ["O", 0.278, 0.3678, 0.472], ["O", 0.4183, 0.014, 0.9229], ["O", 0.9573, 0.087, 0.7918], ["O", 0.2108, 0.3473, 0.2611], ["O", 0.0437, 0.928, 0.4666], ["Si", 0.9129, 0.7791, 0.9768], ["Ge", 0.6989, 0.1382, 0.877], ["Si", 0.5231, 0.7317, 0.5456], ["Ge", 0.4252, 0.5615, 0.6818], ["O", 0.0471, 0.4586, 0.8636], ["Ge", 0.4306, 0.7769, 0.2916], ["O", 0.5922, 0.548, 0.2488], ["O", 0.5753, 0.028, 0.6519], ["O", 0.3124, 0.5845, 0.5824], ["O", 0.7403, 0.4799, 0.8921], ["O", 0.0521, 0.8871, 0.7162], ["O", 0.6493, 0.6372, 0.047], ["O", 0.8933, 0.825, 0.3123], ["Ge", 0.9882, 0.1714, 0.6682], ["O", 0.5948, 0.4133, 0.0781], ["O", 0.3999, 0.2931, 0.8732], ["Si", 0.9737, 0.0645, 0.2217], ["O", 0.4023, 0.5045, 0.1579], ["O", 0.256, 0.0766, 0.2995]]}, "run_times": ["r²SCAN and HSE06 on the channel's crystal in our DFT code (8 atoms): 26 s on 16 vCPUs (Intel Xeon).", "melt, quench and vibrations of the glass with PET-MAD, 6 runs (114 atoms): 1,034 to 2,218 s each on 4 vCPUs (AMD EPYC, Intel Xeon).", "r²SCAN relaxation of the glass in our DFT code, 6 runs (114 atoms): 96 to 491 s each on 16 vCPUs (AMD EPYC).", "levels of the glass in our DFT code, once with HSE06 and twice with dielectric-dependent PBE0, 6 runs (114 atoms): 272 to 315 s each on 16 vCPUs (AMD EPYC).", "melt and quench of the insulator on the channel with PET-MAD, 10 runs (230 atoms): 519 to 1,600 s each on 16 vCPUs (AMD EPYC, Intel Xeon).", "r²SCAN relaxation of the stack in our DFT code, 10 runs (230 atoms): 78 to 550 s each on 16 vCPUs (AMD EPYC, Intel Xeon)."]}